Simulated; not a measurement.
{"formula": "Ta3MnRu2", "space_group": "Cmmm", "property": "electric field gradients and quadrupole couplings", "method": {"name": "r²SCAN", "program": "dft", "known_error": "In our tests on 74 crystals, none a known magnet or with a U, 83 quadrupole couplings lay typically 10% from the measured ones, but small ones can be far off, and in four salts with nearly degenerate d orbitals Fe's Mössbauer splittings were mostly 1.6 to 3 times too large."}, "notes": ["The gradients are for atoms at rest. Vzz is the tensor's principal value of largest size. A coupling is the size of eQVzz/h, for the isotope's tabulated quadrupole moment Q (Stone, IAEA, INDC(NDS)-0833, 2021). A site's number counts its element's sites in the structure's order.", "Spin–orbit coupling is left out, which can move the gradients at and beside Ta. In our tests it moved some heavy elements' by next to nothing, and Bi's in Bi₂Se₃ by over half.", "The gradients are those of the magnetic state, whose order, uneven filling of the orbitals or slight distortion can give a site a gradient or an asymmetry that the structure's symmetry forbids. Where it makes a site's atoms differ, the largest is given. An NQR line leaves out the hyperfine field of that order, which would split it.", "The remaining notes are on the crystal's structure and ground state.", "r²SCAN can give a metal moments that are too large, or that the real one lacks, and can choose the wrong order."], "caution": "Some of these results are doubtful; see the notes after them.", "structure": {"cell": {"a": 4.41, "b": 13.265, "c": 6.253}, "sites": [["Ta", "4k", 0, 0, 0.2441], ["Ta", "8n", 0, 0.3293, 0.2381], ["Mn", "4i", 0, 0.1614, 0], ["Ru", "2b", 0.5, 0, 0], ["Ru", "2c", 0.5, 0, 0.5], ["Ru", "4j", 0, 0.1656, 0.5]], "relaxed_in": "r²SCAN", "starting_structure": "a calculated one from the Alexandria database"}, "values": {"sites": {"Ta1": {"Vzz_1e21_V_per_m2": -1.99, "asymmetry": 0.68, "isotope": "181Ta", "quadrupole_coupling_size_MHz": 153, "highest_NQR_line_MHz": 31.1}, "Ta2": {"Vzz_1e21_V_per_m2": 2.35, "asymmetry": 0.31, "isotope": "181Ta", "quadrupole_coupling_size_MHz": 180, "highest_NQR_line_MHz": 38.3}, "Mn": {"Vzz_1e21_V_per_m2": 1.98, "asymmetry": 0.14, "Vzz_axis": "along c", "isotope": "55Mn", "quadrupole_coupling_size_MHz": 15.8, "highest_NQR_line_MHz": 4.71}, "Ru1": {"Vzz_1e21_V_per_m2": 4.51, "asymmetry": 0.31, "isotope": "101Ru", "quadrupole_coupling_size_MHz": 50.2, "highest_NQR_line_MHz": 14.8}, "Ru2": {"Vzz_1e21_V_per_m2": -1.38, "asymmetry": 0.97, "isotope": "101Ru", "quadrupole_coupling_size_MHz": 15.4, "highest_NQR_line_MHz": 4.09}, "Ru3": {"Vzz_1e21_V_per_m2": -3.03, "asymmetry": 0.26, "isotope": "101Ru", "quadrupole_coupling_size_MHz": 33.7, "highest_NQR_line_MHz": 9.98}}}, "ground_state": {"method": "r²SCAN", "program": "dft", "energy_above_hull_meV_per_atom": 62, "magnetic_order": "ferromagnetic", "kind_of_order_is_decided_in_this_method": false}, "notes_on_the_results": {"notes": ["At Mn, a coarser mesh of k-points changes the gradient by 6%.", "By Löwdin's projections, Mn's d orbitals hold 5.98 electrons, and dxy + dx²−y² − (dxz + dyz)/2 − dz² is +0.04, with z along the axis of Vzz. These counts move charge from anions to cations, so they compare only between sites with like neighbours, and to about 0.03 electron. A positive imbalance makes Vzz more positive, but uneven p orbitals, which aren't counted, often outweigh it.", "At Ta1, Ta2, Ru1, Ru2 and Ru3, a coarser mesh of k-points may change the gradient by up to a quarter, or by 0.04 × 10²¹ V/m² where it is small.", "Where the asymmetry is near 1, Vzz's sign and axis say little.", "The remaining notes are on the crystal's structure and ground state.", "The magnetic order is undecided, since the lowest states are too close to rank with confidence."]}, "run_times": {"this_property": ["r²SCAN single point with electric field gradients, 2 runs (12 atoms, spin-polarised): 74 s (480 k-points) and 3.0 min (1,050 k-points) on 16 vCPUs (Intel Xeon).", "r²SCAN single point (12 atoms, 480 k-points, spin-polarised): 97 s on 16 vCPUs (Intel Xeon).", "Together these used 94 vCPU-minutes."]}}